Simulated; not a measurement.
{"property": "capture of carriers at a defect's level", "host": "Hf₀.₅Zr₀.₅O₂ in hafnia's polar orthorhombic form, with Hf and Zr in alternate (001) planes", "formula": "HfZrO4", "space_group": "Pc", "defect": "Ga on a site of Hf next to W on a site of Hf", "symbol": "Ga_Hf–W_Hf", "level": "(+1/0)", "series": ["Capture at the levels of Ga_Hf–W_Hf in Hf₀.₅Zr₀.₅O₂ in hafnia's polar orthorhombic form, with Hf and Zr in alternate (001) planes", "Capture at the (+1/0) level of Ga_Hf in Hf₀.₅Zr₀.₅O₂ in hafnia's polar orthorhombic form, with Hf and Zr in alternate (001) planes, alone and with a neighbouring defect", "Capture at the (+1/0) level of W_Hf in Hf₀.₅Zr₀.₅O₂ in hafnia's polar orthorhombic form, with Hf and Zr in alternate (001) planes, alone and with a neighbouring defect"], "method": "Every value is calculated by DFT, and not measured, in our plane-wave PAW DFT code. Each is under its method's name: the screened hybrid HSE06; DD-r²SCAN, which is r²SCAN with a share of 1/ε∞ = 0.205 of unscreened exact exchange; the middle-range hybrid HISS; or plain r²SCAN, whose gap is too narrow. The cell has 144 sites, on r²SCAN's lattice, with one mean-value k-point and smooth cutoffs centred on 510 eV (HSE06 and HISS) and 540 eV (DD-r²SCAN and r²SCAN). Each charge's start came from a search of many sites, shapes and spins in r²SCAN and HSE06, on an earlier build. HSE06 relaxed those starts. To find two states that a downhill path joins, one charge's structure is then given the other charge and relaxed. Each method relaxed both states at those spins, and followed each along the line through the minima, with closed shells kept unpolarised. Lower electronic states were searched for at both minima's structures, and not at the other points. The points take a looser SCF tolerance than the default, which moved a test's energy by under 0.2 meV. Where the carrier leaves its orbital on the defect, the difference of the two curves is extended as a straight line. Levels have Kumagai and Oba's correction (Phys. Rev. B 89, 195205), and count from that method's own band edges. The ions beyond the cell are added, as a second vibration that a point charge displaces, to the relaxation energies, Huang–Rhys factors, light, barriers and cross-sections. Cross-sections follow Alkauskas, Yan and Van de Walle (Phys. Rev. B 90, 075202), on each method's anharmonic curves. All take HSE06's electron–phonon coupling with the bands within 26 meV of the edge, uncorrected for the cell's charge, and a point charge's Sommerfeld factor at HSE06's harmonic mean mass. That analysis is by our own code. There is no spin–orbit coupling, dispersion term, vibrational entropy or narrowing of the gap by vibrations.", "lab_check": {"result": "This kind missed most of the marks that were set before it was compared with measurements. Only its levels passed. The figures are HSE06's, mostly for Si, Ge and GaN, and no gate oxide or silicon nitride was checked.", "levels": "Passed in HSE06 and DD-r²SCAN, and missed in the other two. 55 of 57 were found, and missed by 0.13 eV on average (10% of the gap), and by up to 0.67. DD-r²SCAN's missed by 0.13, HISS's by 0.18 and r²SCAN's by 0.28. Differences within a host missed by 0.14 eV, which is 90% of their mean size, though those over 0.2 eV had the right sign in 93% of pairs. The only three in oxides (Ga₂O₃ and ZnO) were all about 0.4 eV too shallow (34 to 71% of their depth). HSE06's gaps of GaN and AlN are 8% too narrow, and the other hybrids' 5 to 16% too wide. Oxides' gaps may be further off.", "relaxation_energies": "Missed. 20 were too large by 0.17 eV on average (53% of the measured mean), as an offset and not a factor, and the other hybrids' were larger still. In GaN about 0.07 eV of that comes from how the measured ones are defined. Changes within a host were good to 28%, and those over 0.1 eV had the right sign in 96% of pairs. Ten phonon energies were 37% too low, largely as they leave out the ions beyond the cell.", "light": "Missed. All 16 energies were too low, by 0.45 eV on average (17%; DD-r²SCAN's missed by 12% and HISS's by 11%) and by up to 1.3 in ZnO, though changes over 0.2 eV within a host all had the right sign. Ten widths in GaN were within 11% on average, but their order was unreliable.", "cross_sections": "Missed badly. 30 of 44 got a value. The 16 that release under three times their relaxation energy were off by a median factor of 10, and by up to 10⁵. The other 14 were off by a median factor of about 6,000, and by up to 10¹⁰ or more, nearly all too low, as were all 7 at attractive centres.", "barriers": "Missed. The cross-sections' own had a value for only 11, which missed by 0.02 eV on average, or as much as their size. Of the 16 classical barriers on the curves, 8 were under 0.1 eV, and the rest were 0.12 to 2.3 eV. So a high barrier or a small cross-section here doesn't show that the real capture is slow."}, "known_error": "A random sample, of 69 levels of 25 defects, was repeated in HSE06 in a cell about twice as large, at one k-point. In gaps over 2 eV the levels moved by 0.3% of the gap on average, the relaxation energies by 1.5% of their mean and the barriers by 5% of theirs. In narrower gaps those were 1.3%, 7% and 27%, the last mostly in a few cases. Cross-sections typically moved under twofold, but at worst by over 10⁵ (in Ge). By the later, fuller set of those repeats, about one in nine distances between the minima, and one in seven Huang–Rhys factors, moved by 10% or more. Searching 26 crossings in all coordinates changed their barriers by about 20% of their mean, and lowered 5 by over 0.1 eV. In a small cell, VASP's HSE06 repeated 172 sums of the two relaxation energies to 0.3% of their mean in the wider gaps, and to 0.5% in the narrower. In one more it ended in another electronic state, and was 55% higher. A barrier that rests on an extended curve is rough. Searching 61 defects again, with three times the random moves, found a lower state at 7 of their 183 stable charges (4%).", "definitions": "Q is the mass-weighted distance along the straight line from the higher charge's minimum (x = 0) to the lower's (x = 1). A charge's relaxation energy is its energy at the other's structure above its own minimum. Its phonon energy is from the cell's curvature along Q about that minimum, and its Huang–Rhys factor counts the phonons in its relaxation. A barrier on the curves is the least classical energy at which the two states meet, with the carrier at its band's edge. Tunnelling or a crossing off the line can make a real activation energy far lower, and a repulsive centre's field adds to it. Marcus's is (released − λ)²/4λ, for the mean relaxation energy λ, where the two are within twofold. A capture is inverted if it releases more than the final charge's relaxation energy. Light's energies are vertical ones, between the level and that band's edge. They're given where they lie in the gap and both charges keep the carrier on the defect, and don't show that it glows. A width is at half height, for a Gaussian. It takes one vibration along the line for all those in the cell, and so is narrower than they would give wherever soft and stiff ones both take part. A cross-section is for direct capture by many phonons alone, into one final structure, and is the coefficient over √(3kT/m), with the density-of-states mass. It leaves out capture through excited or hydrogen-like states, other vibrations, Auger capture and light, so a real one can be far larger. The carrier is taken to be in its band, though many oxides trap holes by themselves. A host's atom between the sites, with an empty site beside it, has sometimes just swung aside by about 1 Å, with its bonds whole. A small v is a vacancy.", "notes_with_values_in_HSE06_unless_they_name_another_method": ["In this host HSE06 traps a hole with no defect, about 0.35 eV from its band's edge. So a defect binds one only by as much as its level is deeper than that."], "band_gap_eV": {"HSE06": 5.62, "DD-r²SCAN": 6.33, "HISS": 6.49, "r²SCAN": 4.47}, "level_above_valence_band_eV": {"HSE06": 3.34, "DD-r²SCAN": 3.61, "HISS": 3.7, "r²SCAN": 2.72}, "distance_between_the_minima_u½Å": {"HSE06": 1.89, "DD-r²SCAN": 1.89, "HISS": 1.91, "r²SCAN": 1.72}, "longest_move_of_an_atom_Å": {"HSE06": 0.15, "DD-r²SCAN": 0.15, "HISS": 0.15, "r²SCAN": 0.14}, "part_of_each_relaxation_energy_from_ions_beyond_the_cell_eV": 0.29, "states": [{"charge": 1, "net_spin_μB": 0, "structure_in_HSE06": "One Ga lies on a 7-fold site of Hf, with 6 O at 1.94 to 2.25 Å. One W lies on a 7-fold site of Hf, with 7 O at 1.82 to 2.24 Å. Those two atoms are 3.70 Å apart.", "relaxation_energy_eV": {"HSE06": 0.97, "DD-r²SCAN": 1.01, "HISS": 1.06, "r²SCAN": 0.88}, "phonon_energy_meV": {"HSE06": 41, "DD-r²SCAN": 42, "HISS": 44, "r²SCAN": 42}, "Huang_Rhys_factor": {"HSE06": 20.0, "DD-r²SCAN": 20.0, "HISS": 21.0, "r²SCAN": 18.0}}, {"charge": 0, "net_spin_μB": 1, "structure_in_HSE06": "One Ga lies on a 7-fold site of Hf, with 6 O at 1.94 to 2.25 Å. One W lies on a 7-fold site of Hf, with 7 O at 1.90 to 2.28 Å. Those two atoms are 3.71 Å apart.", "relaxation_energy_eV": {"HSE06": 0.99, "DD-r²SCAN": 1.03, "HISS": 1.1, "r²SCAN": 0.88}, "phonon_energy_meV": {"HSE06": 41, "DD-r²SCAN": 42, "HISS": 43, "r²SCAN": 41}, "Huang_Rhys_factor": {"HSE06": 21.0, "DD-r²SCAN": 21.0, "HISS": 22.0, "r²SCAN": 18.0}}], "electron_capture": {"reaction": "Ga_Hf–W_Hf(+1) + e⁻ → Ga_Hf–W_Hf(0)", "centre": "attractive", "energy_released_eV": {"HSE06": 2.28, "DD-r²SCAN": 2.72, "HISS": 2.8, "r²SCAN": 1.75}, "barrier_rests_on_an_extended_curve_in": "HSE06, DD-r²SCAN and HISS", "Marcus's_barrier_eV": {"HSE06": 0.43, "DD-r²SCAN": 0.71, "HISS": 0.68, "r²SCAN": 0.21}, "emitted_light_eV": {"HSE06": 1.29, "DD-r²SCAN": 1.69, "HISS": 1.7, "r²SCAN": 0.87}, "its_width_at_0_K_eV": {"HSE06": 0.54, "DD-r²SCAN": 0.55, "HISS": 0.57, "r²SCAN": 0.51}, "absorbed_light_that_frees_the_carrier_eV": {"HSE06": 3.26, "DD-r²SCAN": 3.73, "HISS": 3.86, "r²SCAN": 2.63}, "doubts_on_the_cross_section": "An attractive centre often captures much faster through its hydrogen-like states.", "direct_multiphonon_cross_section_at_300_K_cm²": {"HSE06": 6.1e-19, "DD-r²SCAN": 2.5e-21, "HISS": 5.5e-21, "r²SCAN": 4.3e-17}, "its_range_among_the_hybrids_in_decades": 2.4, "in_HSE06": {"coupling_eV_per_u½Å": 0.0086, "coupling_taken_at": "Ga_Hf–W_Hf(0)", "Sommerfeld_factor_at_300_K": 9.2, "coefficient_at_300_K_cm³_per_s": 5.3e-12, "cross_section_cm²": {"150 K": 3.2e-19, "450 K": 1.8e-18}, "its_activation_energy_near_300_K_eV": 0.05}}, "hole_capture": {"reaction": "Ga_Hf–W_Hf(0) + h⁺ → Ga_Hf–W_Hf(+1)", "centre": "neutral", "energy_released_eV": {"HSE06": 3.34, "DD-r²SCAN": 3.61, "HISS": 3.7, "r²SCAN": 2.72}, "Marcus's_barrier_eV": {"HSE06": 1.41, "DD-r²SCAN": 1.65, "HISS": 1.59, "r²SCAN": 0.96}, "emitted_light_eV": {"HSE06": 2.36, "DD-r²SCAN": 2.61, "HISS": 2.63, "r²SCAN": 1.84}, "its_width_at_0_K_eV": {"HSE06": 0.53, "DD-r²SCAN": 0.54, "HISS": 0.55, "r²SCAN": 0.51}, "absorbed_light_that_frees_the_carrier_eV": {"HSE06": 4.33, "DD-r²SCAN": 4.64, "HISS": 4.8, "r²SCAN": 3.6}, "doubts_on_the_cross_section": "In HSE06 the capture releases over three times its relaxation energy, where one vibration gives far too little, and other routes usually take over.", "direct_multiphonon_cross_section_at_300_K_cm²": {"HSE06": "under 1e-24", "DD-r²SCAN": "under 1e-24", "HISS": "under 1e-24", "r²SCAN": 3.4e-24}, "in_HSE06": {"coupling_eV_per_u½Å": 0.0075, "coupling_taken_at": "Ga_Hf–W_Hf(+1)", "Sommerfeld_factor_at_300_K": 1.0}}, "agreement_between_methods": {"the_level_lies": {"in the gap's upper half": "HSE06, DD-r²SCAN, HISS and r²SCAN"}, "the_lower_barrier_on_the_curves_is": {"the electron's": "HSE06, DD-r²SCAN, HISS and r²SCAN"}, "the_electron's_capture_is": {"inverted": "HSE06, DD-r²SCAN, HISS and r²SCAN"}, "the_hole's_capture_is": {"inverted": "HSE06, DD-r²SCAN, HISS and r²SCAN"}, "range_of_λ_among_the_hybrids_as_percent_of_its_mean": 9}, "atoms_in_HSE06": {"orbital_that_takes_the_carrier": "By Löwdin's projections at x = 0.5 and one k-point, which can make like atoms differ, it has 66% on W1 (mostly d) and 8% on O1 (mostly p), and 2% on the half of the atoms that is furthest from the defect.", "bonds_and_near_distances_that_change_most_Å_from_+1_to_0": ["Zr2–O1 2.377 → 2.213", "O3–Zr3 2.491 → 2.332", "Hf1–O1 2.372 → 2.240", "O1–W1 1.817 → 1.937", "O3–W1 1.936 → 2.042", "Zr1–O10 2.418 → 2.331"], "columns": "atom | place at x = 0, in Å from the defect's middle | move to x = 1, in Å | moments at x = 0 and 1, in μB | Bader charges likewise", "nearest_atoms": ["Ga1 | 1.38 1.23 0.06 | -0.02 0.00 0.01 | 0.00 0.00 | 2.04 2.04", "W1 | -1.38 -1.23 -0.06 | 0.00 -0.03 0.01 | 0.00 0.76 | 3.24 2.90", "O1 | -2.21 -2.73 -0.69 | -0.07 -0.09 -0.09 | 0.00 0.05 | -1.19 -1.30", "O2 | -0.62 -0.18 -1.39 | 0.01 -0.02 -0.03 | 0.00 0.02 | -1.20 -1.24", "O3 | -2.59 -0.31 1.13 | -0.10 -0.01 0.06 | 0.00 0.03 | -1.29 -1.33", "O4 | 0.34 2.63 -0.78 | 0.00 0.01 0.00 | 0.00 0.00 | -1.36 -1.36", "O5 | 1.78 2.10 1.77 | 0.00 0.01 0.00 | 0.00 0.00 | -1.35 -1.35", "O6 | -0.89 -2.18 1.61 | 0.00 0.01 0.02 | 0.00 0.00 | -1.29 -1.31", "O7 | 2.98 2.16 -0.78 | 0.00 -0.01 0.01 | 0.00 0.00 | -1.36 -1.36", "O8 | 2.13 -0.13 -1.25 | 0.00 -0.01 0.01 | 0.00 0.00 | -1.36 -1.37", "O9 | 0.30 -2.23 -0.66 | -0.02 -0.07 -0.07 | 0.00 0.02 | -1.31 -1.32", "O10 | -0.05 0.10 1.02 | -0.04 0.05 0.04 | 0.00 0.02 | -1.32 -1.33", "O11 | -3.03 -0.30 -1.25 | -0.01 0.02 -0.01 | 0.00 0.01 | -1.33 -1.34", "O12 | 2.56 -0.26 1.26 | -0.01 0.01 0.00 | 0.00 0.00 | -1.36 -1.36", "Zr1 | -1.68 1.13 2.48 | -0.01 -0.03 -0.03 | 0.00 0.01 | 2.75 2.74", "Zr2 | -1.68 -3.98 -2.64 | -0.01 0.03 0.05 | 0.00 0.01 | 2.74 2.74", "Hf1 | -4.08 -3.99 0.02 | 0.04 0.03 -0.03 | 0.00 0.01 | 2.78 2.78", "Zr3 | -4.37 -1.32 2.55 | 0.02 0.03 -0.03 | 0.00 0.01 | 2.74 2.74"]}, "curves_in_HSE06": {"columns": "x | Q in u½Å | the cell's energy in eV above its own minimum, of Ga_Hf–W_Hf(+1) | of Ga_Hf–W_Hf(0). Brackets mark a point that the curve leaves out, as one charge's electrons are changing their state there or before it, and a dash one that wasn't obtained.", "points": ["-1.76 | -3.32 | 2.623 | –", "-1.32 | -2.50 | 1.418 | –", "-0.89 | -1.68 | 0.615 | (2.476)", "-0.44 | -0.84 | 0.148 | 1.470", "0.00 | 0.00 | 0.000 | 0.709", "0.25 | 0.47 | 0.045 | 0.399", "0.50 | 0.94 | 0.176 | 0.177", "0.75 | 1.42 | 0.391 | 0.044", "1.00 | 1.89 | 0.688 | 0.000", "1.44 | 2.73 | 1.416 | 0.142", "1.91 | 3.61 | 2.465 | 0.606", "2.38 | 4.49 | 3.813 | 1.411", "2.85 | 5.39 | 5.525 | 2.617"]}, "host_crystal": {"primitive_cell_Å": ["0.0000 5.0511 0.0000", "-0.0077 0.0000 5.0781", "5.2654 0.0000 -0.0080"], "supercell_matrix": [[-2, 1, -1], [1, -2, -1], [-1, -2, 1]], "nearest_image_Å": 12.5, "means_over_directions_in_r²SCAN": {"optical_permittivity": 4.88, "static_permittivity": 23.6, "mean_longitudinal_optical_phonon_meV": 83}, "masses_of_one_band_and_valley_in_HSE06": {"electron": {"density_of_states": 1.8, "harmonic_mean": 1.8}, "hole": {"density_of_states": 2.5, "harmonic_mean": 1.7}}}, "run_times": ["HSE06 relaxation and search for lower electronic states in our DFT code, 3 runs (144 atoms): 32 to 42 s each on one H100.", "HSE06 in our DFT code: both charges' relaxations, the points of both curves, and the searches for lower electronic states (144 atoms): 287 s on one H100.", "HSE06 relaxation of the perfect supercell, and band edges in the primitive cell, in our DFT code (144 atoms): 24 s on one H200.", "HSE06 electron–phonon couplings with the band edges in our DFT code (144 atoms): 153 s on one H100.", "DD-r²SCAN in our DFT code: both charges' relaxations, the points of both curves, and the searches for lower electronic states (144 atoms): 279 s on one H100.", "DD-r²SCAN relaxation of the perfect supercell, and band edges in the primitive cell, in our DFT code (144 atoms): 24 s on one H200.", "HISS in our DFT code: both charges' relaxations, the points of both curves, and the searches for lower electronic states (144 atoms): 414 s on one H100.", "HISS relaxation of the perfect supercell, and band edges in the primitive cell, in our DFT code (144 atoms): 34 s on one H200.", "r²SCAN in our DFT code: both charges' relaxations, the points of both curves, and the searches for lower electronic states (144 atoms): 1,031 s on 32 vCPUs (AMD EPYC 9755).", "r²SCAN relaxation of the perfect supercell, and band edges in the primitive cell, in our DFT code (144 atoms): 17 s on 32 vCPUs (AMD EPYC)."]}